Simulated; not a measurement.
{"formula": "CaSi2", "space_group": "P-3m1", "property": "surface energy and work function", "of": {"face": "(0 0 0 1)", "termination": "half a plane of Ca, with Si at 2.04 Å beneath it as cut"}, "method": {"name": "r²SCAN on a slab", "program": "dft", "known_error": "In our r²SCAN tests, work functions were 0.2 eV too low on average and up to 0.7 (37 faces of 16 crystals), and five elements' mean surface energies within 21% of measurement; compounds' are untested."}, "notes": ["The surface stress is rough: in our test on one face of a metal, it went from 0.8 to 1.9 N/m with the mesh and the thickness.", "The cut leaves half of one plane on each side, and a face that ends in a whole plane can have very different values.", "The cut breaks 23.0 Ca–Si (3.03 Å) bonds per nm², for the two new faces together.", "The slab is bare and stoichiometric. A learned potential (PET-OMat) chose its cut and starting positions, from which r²SCAN relaxed it. A reconstruction may have been missed, and no other thickness was tried.", "The remaining notes are on the crystal's structure and ground state.", "A real form can lie above another if it is made at high pressure or temperature. DFT can also misrank two forms, as r²SCAN puts rutile above anatase, and hcp Co above bcc."], "values": {"surface_energy_J_per_m2": 1.03, "work_function_eV": 2.54, "tensile_surface_stress_averaged_over_directions_N_per_m": 0.7, "outer_atoms_move_out_from_slab_middle_A": {"Ca": -0.25}}, "structure": {"cell": {"a": 3.882, "c": 4.921}, "sites": [["Ca", "1a", 0, 0, 0], ["Si", "2d", "1/3", "2/3", 0.4149]], "relaxed_in": "r²SCAN", "starting_structure": "a calculated one from the Materials Project", "slab": {"atoms": 18, "thickness_A": 14.8, "surface_cell": {"a": 3.88, "b": 6.72, "gamma": 90.0}}}, "ground_state": {"method": "r²SCAN", "program": "dft", "energy_above_hull_meV_per_atom": 20, "magnetic_order": "none"}, "notes_on_the_results": {"notes": ["Another cut of this face gives 1.23 J/m², as the mean of its two sides.", "The remaining notes are on the crystal's structure and ground state.", "The crystal lies 20 meV per atom above another structure of this formula, one from the Materials Project in space group R-3m."]}, "run_times": {"this_property": ["The learned potential PET-OMat, first guess at the structure, which DFT may not use (3 atoms): 9 s on 4 vCPUs (AMD EPYC).", "The learned potential PET-OMat, screening and relaxations of candidate slabs, 3 runs (at most 112 atoms): from 18 s (1 face) to 2.1 min (12 faces) on 16 vCPUs (AMD EPYC), summing to 2.7 min.", "r²SCAN relaxation in a fixed cell (18 atoms, 60 k-points, cell with vacuum, 6 steps): 49 s on 4 vCPUs (AMD EPYC 9R45).", "r²SCAN relaxation in a fixed cell, 3 runs (cell with vacuum): from 24 s to 32 s (both of those: 18 atoms, 60 k-points, 6 steps) on 16 vCPUs, summing to 83 s.", "r²SCAN single point, 4 runs: from 14 s (6 atoms, 1,764 k-points) to 24 s (18 atoms, 196 k-points, cell with vacuum) on 16 vCPUs, summing to 76 s.", "r²SCAN single point, 4 runs: from 9 s (3 atoms, 14×14×14 k-mesh) to 40 s (3 atoms, 4,704 k-points) on 4 vCPUs, summing to 93 s.", "Together these used 96 vCPU-minutes.", "These runs were for 4 cuts of its faces together."]}}